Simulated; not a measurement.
{"material": "amorphous SiO₂/largely crystalline HfO₂ with an oxide layer of 75% Sn and 25% Mo", "family": "dipole layers between amorphous silica and largely crystalline hafnia", "design": {"dopant": "Sn", "codopant": "Mo", "share": 25}, "added_cations_1e14_per_cm2": {"Mo": 1.81, "Sn": 5.44}, "method": "Learned potentials made this structure. NEP89 quenched the two films, and PET-MAD relaxed them, and then, with every mass set to 25 u, melted the middle of the stack at 5000 K, held it at 3200 K for 4.5 ps, cooled it to 1400 K in 9 ps and then to 100 K, and relaxed it. r²SCAN at 500 eV (PAW, Γ point, dipole correction) then relaxed it for up to 12 steps, towards 0.12 eV/Å. Atoms tagged 0 stayed where the potentials put them, and those tagged 2 moved as one body. The undoped stacks' and crystalline oxides' values were calculated beforehand in the DFT code, with the same PAW files. A threshold shift is the vacuum step of a blank, which is the same stack with a layer of HfO₂, less this stack's.", "check_against_measurements": "This method missed its check: for six elements, differences between mean shifts were 0.32 V off, where 0.25 was allowed and predicting no change gives 0.44. That supports a large change's direction, and not its size. The other quantities are unchecked. No measured shift was compared for Mo. No measured shift was compared for Sn.", "limits": "There is no silicon channel, gate metal or fixed charge, and the layer was put at the interface by hand. The potentials have no explicit long-range electrostatics. PET-MAD's energies favour large dipoles more than r²SCAN's do, so it probably exaggerates differences between layers. The slab's free faces can set its gap. The melt's height is fixed by an assumed volume for each oxide, which the added thickness mostly repeats.", "note": "This is one small glass. Its step scatters from glass to glass by 0.6 to 1.2 V, depending on the layer, so only the mean of many is a prediction. A state's shares are as the DFT code divides it among the atoms, and another division would give other shares.", "zero_of_the_shifts": "The blank only adds HfO₂ to HfO₂, which should shift nothing, yet its vacuum step lies 0.26 ± 0.05 V from that of the stack with no layer, for an unknown cause. So the zero of these shifts is unsure by about that much, and those from the blank were mostly more negative than the measured ones. This layer's mean shift is negative from the blank and positive from the stack with no layer, so the calculation doesn't show which way it moves a threshold.", "threshold_shift_of_all_cells_V": {"mean": -0.128, "standard_error": 0.074, "cells": 120, "mean_from_the_stack_with_no_layer": 0.146}, "r2SCAN": {"vacuum_step_hafnia_less_silica_eV": -0.145, "slab_gap_eV": 1.54, "highest_filled_state_shares": {"Si": 0.0, "O": 0.96, "Hf": 0.04, "Sn": 0.0, "Mo": 0.0}, "lowest_empty_state_shares": {"Si": 0.0, "O": 0.39, "Hf": 0.04, "Sn": 0.05, "Mo": 0.51}, "threshold_shift_V": -1.381, "largest_force_left_eV_per_angstrom": 0.072, "dopants": {"Mo": {"effective_coordination_number": 3.9, "oxygen_bond_angstrom": 1.787, "share_of_its_oxygens_on_Si": 0.0, "share_of_its_oxygens_on_Hf": 0.67}, "Sn": {"effective_coordination_number": 4.6, "oxygen_bond_angstrom": 2.005, "share_of_its_oxygens_on_Si": 0.58, "share_of_its_oxygens_on_Hf": 0.38}}, "Si_O_Si_bridges": 39, "oxygens_on_one_Si": 18, "O_O_bonds": 0}, "structure_from_the_learned_potentials": {"cell_angstrom": [10.5, 10.5, 30.0], "elements": "Si Si O O Si O Si O Si Si O O O O O O Si O O Si O O Si O O O O O Si O O O O Si O O Si Si O O Si O Si Si O O Si Si O O O O O O Si O O O O O O O Si O O Si O Si Si O O Si O O O Hf Hf O Hf Hf O Hf Hf O O O O O O Hf O O O O O O O O O Hf Hf O O O Hf Hf O O O Hf O O O O Hf O Hf O O Hf Hf O Hf Hf Hf Hf O O O O O Hf O Hf O O O O O Hf O O O Hf O O O O O O O O Sn O Sn O O O O Mo Sn Sn Sn Sn O Mo O O O O", "tags": "10101111000111100010000110110000000110011110001110101001110001100001000111221222111212212211122122212112111212222121112212112121112222112121112211111111111111111111111111", "positions_angstrom": [[2.195, 5.764, 13.297], [3.743, 7.962, 6.284], [7.939, 6.091, 12.877], [6.683, 7.696, 8.179], [8.032, 5.893, 11.206], [1.088, 7.738, 9.644], [7.746, 9.69, 11.153], [2.734, 5.636, 9.343], [7.82, 4.75, 7.337], [2.595, 2.684, 7.613], [5.491, 1.182, 6.45], [7.098, 8.835, 12.423], [4.515, 4.833, 16.053], [7.773, 0.657, 11.943], [6.595, 9.711, 10.008], [7.615, 5.301, 8.855], [2.109, 6.927, 8.593], [10.08, 1.79, 8.45], [6.621, 6.59, 10.657], [6.416, 6.373, 9.063], [4.412, 10.348, 8.412], [3.906, 3.559, 7.932], [4.159, 0.345, 6.876], [0.437, 0.699, 10.626], [5.436, 4.367, 12.895], [9.396, 4.462, 7.173], [9.024, 3.435, 13.83], [4.724, 0.79, 10.862], [6.806, 7.455, 6.567], [1.114, 6.364, 7.461], [6.284, 1.548, 8.947], [2.072, 2.208, 9.049], [2.573, 7.153, 5.432], [4.028, 4.717, 9.053], [5.128, 5.672, 8.4], [0.292, 3.314, 10.686], [9.939, 7.922, 9.735], [6.64, 1.864, 7.381], [7.368, 5.939, 6.311], [3.542, 2.552, 12.352], [0.891, 0.352, 12.15], [1.254, 7.006, 12.889], [6.288, 4.826, 18.176], [9.496, 8.738, 6.639], [3.752, 9.564, 5.984], [1.523, 3.654, 6.94], [3.811, 0.956, 12.16], [0.58, 2.03, 9.713], [4.594, 4.019, 10.39], [0.493, 5.216, 5.244], [8.046, 4.265, 11.283], [6.892, 3.44, 7.104], [4.644, 0.36, 13.428], [9.544, 8.254, 8.2], [1.056, 6.641, 5.869], [9.326, 6.597, 10.502], [9.127, 9.112, 10.551], [2.488, 0.073, 12.017], [3.296, 7.754, 7.848], [2.926, 1.389, 6.723], [8.011, 1.134, 6.984], [0.064, 9.611, 12.764], [4.176, 4.004, 11.95], [10.473, 7.84, 5.687], [5.292, 7.533, 5.951], [9.605, 1.288, 6.956], [10.063, 10.273, 6.574], [5.483, 0.299, 9.549], [0.107, 3.94, 6.236], [7.954, 8.522, 6.097], [10.096, 2.412, 5.847], [4.487, 6.348, 15.447], [10.062, 10.372, 16.518], [5.156, 0.219, 16.07], [1.957, 4.032, 22.939], [8.677, 0.531, 24.321], [5.84, 2.265, 16.312], [4.675, 7.537, 22.746], [3.43, 0.533, 24.331], [6.091, 2.283, 23.22], [3.028, 4.0, 20.397], [3.126, 0.303, 15.884], [9.824, 0.967, 20.628], [9.928, 4.036, 22.735], [0.536, 9.419, 20.952], [9.926, 0.534, 22.739], [4.726, 2.287, 24.697], [6.12, 9.228, 21.13], [4.676, 0.537, 22.743], [0.844, 5.783, 23.221], [0.978, 2.101, 21.148], [8.136, 8.375, 17.166], [6.371, 6.409, 18.256], [9.925, 7.535, 22.736], [1.956, 7.535, 22.941], [2.316, 9.563, 14.67], [9.974, 2.286, 24.695], [7.534, 9.284, 24.745], [7.534, 5.779, 24.75], [5.674, 0.453, 20.135], [6.091, 9.283, 23.223], [5.831, 2.275, 21.096], [4.751, 4.298, 18.541], [2.283, 2.284, 24.756], [6.744, 9.901, 17.001], [6.483, 7.56, 19.985], [0.92, 7.649, 16.044], [2.284, 9.284, 24.755], [6.933, 3.854, 17.006], [3.428, 7.534, 24.332], [7.206, 0.533, 22.929], [4.676, 4.041, 22.745], [1.956, 0.534, 22.942], [0.44, 0.549, 18.95], [0.843, 2.283, 23.224], [3.722, 0.455, 20.008], [7.918, 2.442, 18.583], [5.78, 5.896, 21.002], [9.975, 9.28, 24.695], [8.68, 7.53, 24.322], [1.119, 3.785, 20.093], [7.533, 2.281, 24.744], [2.158, 9.979, 19.575], [2.348, 7.527, 17.575], [0.842, 9.283, 23.224], [10.304, 7.495, 20.519], [7.206, 4.034, 22.93], [9.536, 2.81, 19.808], [8.0, 0.739, 19.783], [9.576, 2.527, 17.203], [7.203, 7.531, 22.937], [3.428, 4.033, 24.332], [9.975, 5.781, 24.692], [8.679, 4.031, 24.32], [0.592, 5.709, 20.849], [5.975, 9.24, 18.696], [4.726, 5.784, 24.707], [9.341, 7.777, 14.83], [2.283, 5.784, 24.752], [4.982, 4.047, 20.646], [7.568, 1.158, 16.757], [5.895, 1.629, 18.404], [4.728, 9.286, 24.701], [6.089, 5.781, 23.228], [7.107, 9.466, 14.93], [4.042, 7.454, 16.566], [7.013, 4.073, 19.451], [2.604, 8.09, 19.47], [3.239, 6.329, 14.396], [8.417, 7.481, 20.176], [2.425, 9.92, 17.518], [2.117, 5.609, 17.796], [7.291, 3.855, 13.111], [9.198, 5.854, 16.954], [7.472, 7.669, 14.022], [3.828, 2.321, 16.436], [5.932, 6.748, 14.815], [0.701, 1.612, 13.127], [1.596, 2.967, 18.261], [0.305, 1.287, 17.154], [0.098, 3.386, 12.663], [3.118, 3.978, 17.357], [0.792, 8.429, 14.146], [6.62, 0.328, 13.555], [0.127, 7.764, 18.433], [9.629, 7.466, 16.848], [1.24, 4.536, 13.771], [3.069, 5.164, 12.075], [6.545, 2.239, 14.303], [1.499, 1.611, 15.877]]}, "structure_after_r2SCAN": {"cell_angstrom": [10.5, 10.5, 30.0], "elements": "Si Si O O Si O Si O Si Si O O O O O O Si O O Si O O Si O O O O O Si O O O O Si O O Si Si O O Si O Si Si O O Si Si O O O O O O Si O O O O O O O Si O O Si O Si Si O O Si O O O Hf Hf O Hf Hf O Hf Hf O O O O O O Hf O O O O O O O O O Hf Hf O O O Hf Hf O O O Hf O O O O Hf O Hf O O Hf Hf O Hf Hf Hf Hf O O O O O Hf O Hf O O O O O Hf O O O Hf O O O O O O O O Sn O Sn O O O O Mo Sn Sn Sn Sn O Mo O O O O", "tags": "10101111000111100010000110110000000110011110001110101001110001100001000111221222111212212211122122212112111212222121112212112121112222112121112211111111111111111111111111", "positions_angstrom": [[2.581, 5.846, 13.284], [3.743, 7.962, 6.284], [8.169, 6.029, 12.747], [6.683, 7.696, 8.179], [8.1, 5.814, 11.09], [1.117, 7.767, 9.628], [7.759, 9.632, 11.18], [2.73, 5.628, 9.345], [7.82, 4.75, 7.337], [2.595, 2.684, 7.613], [5.491, 1.182, 6.45], [7.159, 8.714, 12.412], [4.912, 4.761, 15.927], [7.777, 0.581, 11.991], [6.646, 9.69, 9.988], [7.615, 5.301, 8.855], [2.109, 6.927, 8.593], [10.08, 1.79, 8.45], [6.67, 6.563, 10.649], [6.416, 6.373, 9.063], [4.412, 10.348, 8.412], [3.906, 3.559, 7.932], [4.159, 0.345, 6.876], [0.492, 0.716, 10.65], [5.668, 4.172, 12.841], [9.396, 4.462, 7.173], [9.337, 3.673, 13.778], [4.816, 0.733, 10.903], [6.806, 7.455, 6.567], [1.114, 6.364, 7.461], [6.284, 1.548, 8.947], [2.072, 2.208, 9.049], [2.573, 7.153, 5.432], [4.028, 4.717, 9.053], [5.128, 5.672, 8.4], [0.368, 3.335, 10.7], [9.966, 7.917, 9.723], [6.64, 1.864, 7.381], [7.368, 5.939, 6.311], [3.607, 2.585, 12.298], [0.987, 0.394, 12.167], [1.687, 7.105, 12.846], [6.984, 4.945, 18.098], [9.496, 8.738, 6.639], [3.752, 9.564, 5.984], [1.523, 3.654, 6.94], [3.911, 0.99, 12.184], [0.589, 2.04, 9.72], [4.687, 3.975, 10.323], [0.493, 5.216, 5.244], [8.065, 4.184, 11.152], [6.892, 3.44, 7.104], [4.763, 0.517, 13.513], [9.544, 8.254, 8.2], [1.056, 6.641, 5.869], [9.388, 6.539, 10.392], [9.168, 9.072, 10.593], [2.587, 0.114, 12.045], [3.296, 7.754, 7.848], [2.926, 1.389, 6.723], [8.011, 1.134, 6.984], [0.238, 9.626, 12.818], [4.382, 3.975, 11.905], [10.473, 7.84, 5.687], [5.292, 7.533, 5.951], [9.605, 1.288, 6.956], [10.063, 10.273, 6.574], [5.518, 0.272, 9.548], [0.107, 3.94, 6.236], [7.954, 8.522, 6.097], [10.096, 2.412, 5.847], [4.932, 6.3, 15.388], [10.67, 10.444, 16.395], [5.797, 0.229, 15.87], [2.7, 4.123, 22.854], [9.42, 0.622, 24.236], [6.399, 2.321, 16.408], [5.418, 7.627, 22.66], [4.173, 0.624, 24.245], [6.834, 2.373, 23.135], [3.716, 3.977, 20.233], [3.695, 0.321, 15.741], [10.514, 1.02, 20.572], [10.671, 4.126, 22.65], [1.191, 9.555, 20.856], [10.67, 0.624, 22.653], [5.469, 2.377, 24.612], [6.88, 9.31, 21.049], [5.419, 0.627, 22.658], [1.587, 5.874, 23.135], [1.674, 2.148, 21.049], [8.751, 8.358, 17.085], [7.09, 6.525, 18.181], [10.668, 7.625, 22.65], [2.699, 7.626, 22.855], [2.686, 9.59, 14.654], [10.717, 2.376, 24.61], [8.277, 9.375, 24.659], [8.277, 5.87, 24.664], [6.357, 0.537, 20.129], [6.834, 9.374, 23.137], [6.543, 2.38, 21.016], [5.426, 4.489, 18.462], [3.026, 2.374, 24.671], [7.392, 9.882, 16.906], [7.229, 7.633, 19.942], [1.419, 7.555, 15.94], [3.028, 9.374, 24.67], [7.514, 3.951, 16.895], [4.172, 7.624, 24.247], [7.949, 0.624, 22.844], [5.419, 4.131, 22.66], [2.699, 0.624, 22.857], [1.074, 0.608, 18.819], [1.586, 2.373, 23.139], [4.417, 0.403, 19.93], [8.594, 2.518, 18.551], [6.507, 5.977, 20.918], [10.718, 9.37, 24.61], [9.423, 7.62, 24.236], [1.758, 3.86, 20.034], [8.276, 2.371, 24.658], [2.798, 10.061, 19.452], [2.834, 7.527, 17.519], [1.585, 9.373, 23.138], [11.062, 7.58, 20.457], [7.949, 4.124, 22.845], [10.225, 2.891, 19.728], [8.67, 0.843, 19.742], [10.164, 2.582, 17.072], [7.946, 7.622, 22.852], [4.172, 4.124, 24.246], [10.718, 5.871, 24.607], [9.422, 4.121, 24.234], [1.317, 5.784, 20.792], [6.658, 9.339, 18.626], [5.469, 5.874, 24.622], [9.78, 7.628, 14.738], [3.026, 5.874, 24.666], [5.669, 4.131, 20.567], [8.135, 1.168, 16.789], [6.495, 1.799, 18.419], [5.471, 9.376, 24.616], [6.832, 5.871, 23.143], [7.661, 9.413, 14.838], [4.537, 7.402, 16.523], [7.713, 4.179, 19.356], [2.976, 8.113, 19.43], [3.681, 6.367, 14.34], [9.163, 7.579, 20.124], [3.087, 9.906, 17.414], [2.69, 5.62, 17.844], [7.563, 3.786, 13.044], [9.711, 5.73, 16.923], [7.89, 7.609, 13.93], [4.41, 2.247, 16.592], [6.396, 6.663, 14.786], [0.8, 1.651, 13.151], [2.15, 3.001, 18.19], [0.908, 1.357, 17.045], [0.438, 3.486, 12.69], [3.728, 3.993, 17.421], [1.156, 8.481, 14.122], [6.763, 0.299, 13.704], [0.668, 7.671, 18.308], [10.162, 7.334, 16.772], [1.604, 4.626, 13.768], [3.388, 5.226, 12.036], [6.978, 2.218, 14.313], [2.12, 1.655, 15.764]]}, "run_times": ["melt and quench of 2 cells with the learned potential PET-MAD, 64 runs (170 atoms): 3,435 to 5,877 s each on 4 vCPUs (AMD EPYC, Intel Xeon).", "r²SCAN relaxation, 128 runs (170 atoms): 149 to 1,060 s each on 16 vCPUs (AMD EPYC, Intel Xeon).", "HSE06 single point, 3 runs (170 atoms): 478 to 799 s each on 16 vCPUs (AMD EPYC, Intel Xeon)."]}